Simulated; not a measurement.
{"formula": "Sr2H3I", "space_group": "P-3m1", "property": "Seebeck coefficient against doping and temperature", "of": {"carriers": "holes"}, "method": {"name": "Boltzmann equation at a constant relaxation time, on HSE06's bands with spin–orbit coupling, as our own script fitted them to its levels and r²SCAN's", "program": "The DFT code and BoltzTraP2 26.3.1", "known_error": "In our only tests with gaps over 1 eV in r²SCAN, on three oxides and TiCoSb, whose gaps reach 2.2 eV, it fell short of all 14 measured coefficients, typically by a third."}, "notes": ["BoltzTraP2 interpolated the bands from 316 k-points that symmetry leaves distinct, and misses further points near the edges by about 4 meV.", "Each mass is that of one parabolic band with as many holes and the same conductivity or Seebeck coefficient.", "While one sign of carrier conducts, the coefficient depends on how the relaxation time changes with energy, and not on its length. The second set of values has scattering in proportion to the density of states, which in doped crystals missed measurements by more, nearly always falling short, and sometimes had the wrong sign.", "The highest power factor is sought among the dopings of 10¹⁷ to 10²¹ per cm³ that give the coefficient the carriers' own sign, and leave the Fermi level within 0.5 eV of the gap.", "Doping only moves the Fermi level in the static crystal's bands, which is crude at 10²¹ per cm³. Phonon drag and polarons are left out, and whether the crystal can be so doped or so heated isn't calculated.", "The remaining notes are on the crystal's structure and ground state.", "The gap in r²SCAN is typically 20 to 30% too narrow, by our tests."], "caution": "Some of these results are doubtful; see the notes after them.", "structure": {"cell": {"a": 4.237, "c": 7.672}, "sites": [["Sr", "2d", "1/3", "2/3", 0.1785], ["H", "1a", 0, 0, 0], ["H", "2d", "1/3", "2/3", 0.8568], ["I", "1b", 0, 0, 0.5]], "relaxed_in": "r²SCAN", "starting_structure": "a calculated one from the Materials Project"}, "values": {"net_doping_per_cm3": [1e+18, 1e+19, 1e+20, 1e+21], "seebeck_coefficient_microvolt_per_K": {"300 K": [437, 247, 92, null], "600 K": [530, 333, 148, null], "900 K": [575, 377, 185, null]}, "seebeck_coefficient_with_scattering_by_density_of_states_microvolt_per_K": {"300 K": [368, 182, 70, null], "600 K": [479, 286, 124, null], "900 K": [539, 343, 162, null]}, "seebeck_coefficient_by_axis_microvolt_per_K": {"a": {"300 K": [439, 248, 93, null], "600 K": [531, 334, 149, null], "900 K": [576, 378, 186, null]}, "c": {"300 K": [379, 183, -11, null], "600 K": [433, 234, 24, null], "900 K": [465, 266, 60, null]}}, "conductivity_over_relaxation_time_1e18_per_ohm_m_s": {"300 K": [0.073, 0.71, 6.4, null], "600 K": [0.066, 0.65, 6.1, null], "900 K": [0.061, 0.61, 5.9, null]}, "conductivity_over_relaxation_time_by_axis_1e18_per_ohm_m_s": {"a": {"300 K": [0.11, 1.0, 9.5, null], "600 K": [0.097, 0.96, 9.1, null], "900 K": [0.091, 0.91, 8.8, null]}, "c": {"300 K": [0.0057, 0.051, 0.17, null], "600 K": [0.0027, 0.025, 0.12, null], "900 K": [0.0016, 0.015, 0.085, null]}}, "fermi_level_below_the_valence_band_top_eV": {"300 K": [-0.06, 0.0, 0.11, null], "600 K": [-0.19, -0.07, 0.09, null], "900 K": [-0.33, -0.15, 0.06, null]}, "conductivity_mass_in_electron_masses": {"300 K": [0.39, 0.39, 0.44, null], "600 K": [0.43, 0.43, 0.46, null], "900 K": [0.46, 0.46, 0.48, null]}, "seebeck_mass_in_electron_masses": {"300 K": [0.65, 0.66, 0.7, null], "600 K": [0.66, 0.66, 0.65, null], "900 K": [0.63, 0.63, 0.61, null]}, "highest_power_factor_over_relaxation_time_1e10_W_per_m_K2_s": {"300 K": 6.0, "600 K": 14, "900 K": 20}, "doping_at_that_power_factor_per_cm3": {"300 K": 5e+19, "600 K": 9e+19, "900 K": 1e+20}, "seebeck_coefficient_at_that_power_factor_microvolt_per_K": {"300 K": 133, "600 K": 157, "900 K": 167}, "gap_of_these_bands_eV": 3.0}, "ground_state": {"method": "r²SCAN", "program": "dft", "energy_above_hull_meV_per_atom": 2, "magnetic_order": "none"}, "notes_on_the_results": {"notes": ["The bands are r²SCAN's, corrected by a fit to HSE06's own levels at 60 k-points. Near the edges the fit misses a point that is left out of it by about 2 meV, on average.", "The bands have a gap of 3.00 eV, against a gap of 2.65 eV in r²SCAN with spin–orbit coupling.", "Within 0.3 eV of their top, the valence bands have maxima at A (one valley). Valleys with a barrier of under 15 meV between them count as one.", "A null Seebeck coefficient at one doping is where the Fermi level would lie over 0.5 eV beyond the gap, which wasn't calculated.", "The values without an axis are for grains of all orientations side by side. It can conduct under 5% as well along c as it does at best, so the coefficient there is of little use."]}, "run_times": {"this_property": ["r²SCAN+SOC single point with band energies, 3 runs (6 atoms, 81 k-points): from 5 s (bands at 44 k-points) to 13 s (bands at 190 k-points) on 16 vCPUs (AMD EPYC), summing to 25 s.", "r²SCAN+SOC single point with band energies, 2 runs (6 atoms, 81 k-points): 7 s (bands at 12 k-points) and 8 s (bands at 6 k-points) on 4 vCPUs (AMD EPYC).", "Gaussian-process model of a hybrid's correction to the bands, 3 runs: 1 to 2 s each on 4 vCPUs (AMD EPYC), summing to 4 s.", "HSE06+SOC single point with band energies, 2 runs (6 atoms, 75 k-points, light settings): 40 s (bands at 20 k-points) and 57 s (bands at 28 k-points) on 16 vCPUs (AMD EPYC).", "BoltzTraP2, band interpolation and Boltzmann transport (6 atoms, 6 bands, 316 irreducible k-points): 8 s on 4 vCPUs (AMD EPYC).", "BoltzTraP2, band interpolation and search for valleys (6 atoms, 6 bands, 316 irreducible k-points): 4 s on 4 vCPUs (AMD EPYC).", "Together these used 35 vCPU-minutes."]}}